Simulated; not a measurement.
{"material": "amorphous SiO₂/largely crystalline HfO₂ with an oxide layer of 75% Sm and 25% Rb", "family": "dipole layers between amorphous silica and largely crystalline hafnia", "design": {"dopant": "Rb", "codopant": "Sm", "share": 75}, "added_cations_1e14_per_cm2": {"Rb": 1.81, "Sm": 5.44}, "method": "Learned potentials made this structure. NEP89 quenched the two films, and PET-MAD relaxed them, and then, with every mass set to 25 u, melted the middle of the stack at 5000 K, held it at 3200 K for 4.5 ps, cooled it to 1400 K in 9 ps and then to 100 K, and relaxed it. r²SCAN in our DFT code at 500 eV (PAW, Γ point, dipole correction) then relaxed it for up to 12 steps, towards 0.12 eV/Å. Atoms tagged 0 stayed where the potentials put them, and those tagged 2 moved as one body. The undoped stacks' and crystalline oxides' values were calculated beforehand in our DFT code, with the same PAW files. A threshold shift is the vacuum step of a blank, which is the same stack with a layer of HfO₂, less this stack's. The learned potential is poor for open 4f shells, so it melted Y in place of Sm, and only the DFT relaxation tells the two apart. There Sm is trivalent, with its 4f electrons held in the core, so their levels are left out of the gap.", "check_against_measurements": "This method missed its check: for six elements, differences between mean shifts were 0.32 V off, where 0.25 was allowed and predicting no change gives 0.44. That supports a large change's direction, and not its size. The other quantities are unchecked. No measured shift was compared for Rb. No measured shift was compared for Sm.", "limits": "There is no silicon channel, gate metal or fixed charge, and the layer was put at the interface by hand. The potentials have no explicit long-range electrostatics. PET-MAD's energies favour large dipoles more than r²SCAN's do, so it probably exaggerates differences between layers. The slab's free faces can set its gap. The melt's height is fixed by an assumed volume for each oxide, which the added thickness mostly repeats.", "note": "This is one small glass. Its step scatters from glass to glass by 0.6 to 1.2 V, depending on the layer, so only the mean of many is a prediction. A state's shares are as our DFT code divides it among the atoms, and another division would give other shares.", "caution": "Some of these results are doubtful; see the notes after them.", "zero_of_the_shifts": "The blank only adds HfO₂ to HfO₂, which should shift nothing, yet its vacuum step lies 0.26 ± 0.05 V from that of the stack with no layer, for an unknown cause. So the zero of these shifts is unsure by about that much, and those from the blank were mostly more negative than the measured ones.", "threshold_shift_of_all_cells_V": {"mean": -0.799, "standard_error": 0.088, "cells": 126, "mean_from_the_stack_with_no_layer": -0.53}, "r2SCAN": {"vacuum_step_hafnia_less_silica_eV": -2.05, "slab_gap_eV": 3.144, "highest_filled_state_shares": {"O": 0.95, "Si": 0.01, "Hf": 0.02, "Rb": 0.01, "Sm": 0.01}, "lowest_empty_state_shares": {"O": 0.43, "Si": 0.0, "Hf": 0.57, "Rb": 0.0, "Sm": 0.0}, "threshold_shift_V": 0.376, "largest_force_left_eV_per_angstrom": 0.077, "dopants": {"Rb": {"effective_coordination_number": 6.11, "oxygen_bond_angstrom": 2.983, "share_of_its_oxygens_on_Si": 0.5, "share_of_its_oxygens_on_Hf": 0.5}, "Sm": {"effective_coordination_number": 5.72, "oxygen_bond_angstrom": 2.345, "share_of_its_oxygens_on_Si": 0.22, "share_of_its_oxygens_on_Hf": 0.78}}, "Si_O_Si_bridges": 45, "oxygens_on_one_Si": 6, "O_O_bonds": 0}, "structure_from_the_learned_potentials": {"cell_angstrom": [10.5, 10.5, 30.0], "elements": "O O O Si O O O Si Si Si O O O O Si O O O O O O O O O O Si Si O O O Si Si O Si O O Si O O O Si Si Si O Si O O Si O O O O O O O O Si O Si O O Si Si O Si O Si Si O Si O O O Hf O O Hf O O Hf O O O Hf O O Hf Hf Hf O O Hf Hf O O O Hf Hf O O O O O O O Hf O Hf Hf Hf O O O O O O O Hf O O Hf O O Hf O Hf O O O Hf Hf O Hf O O O O O O O O Hf Hf O O O Rb O Sm O O O Sm Sm Sm Sm O Sm Rb O O O", "tags": "100111011010110110000010100110101110001000001010011100100010110000110111221221111112122221112211212222122111121212221111221121111111212112222121111111111111111111", "positions_angstrom": [[8.156, 10.217, 12.222], [8.244, 7.063, 5.428], [1.873, 1.411, 7.247], [2.411, 2.548, 11.261], [1.39, 2.514, 12.568], [2.482, 6.447, 10.479], [1.326, 9.439, 7.516], [6.602, 6.305, 10.991], [10.268, 2.812, 9.824], [7.905, 9.722, 8.724], [7.52, 2.415, 12.33], [9.821, 8.393, 6.706], [7.453, 7.59, 11.549], [3.122, 1.057, 11.454], [4.308, 3.884, 6.637], [0.985, 10.412, 12.129], [5.865, 3.177, 10.391], [9.495, 9.501, 9.053], [7.973, 9.884, 5.513], [5.726, 4.216, 5.913], [7.394, 2.097, 5.78], [3.8, 10.243, 7.742], [9.648, 1.307, 13.538], [7.485, 3.846, 7.83], [7.301, 5.846, 9.575], [7.238, 3.66, 6.217], [0.405, 1.994, 6.997], [1.366, 2.926, 10.053], [6.744, 5.002, 11.99], [1.698, 5.361, 7.983], [3.537, 7.072, 11.607], [2.68, 9.256, 8.364], [3.508, 3.684, 10.914], [2.434, 10.074, 11.378], [9.846, 1.798, 11.019], [7.784, 0.582, 7.843], [1.443, 4.853, 6.453], [3.001, 4.612, 5.942], [5.173, 3.152, 13.164], [8.394, 4.509, 5.438], [8.338, 4.94, 8.688], [3.43, 1.327, 7.637], [1.965, 6.646, 8.922], [0.536, 7.417, 8.98], [7.018, 9.208, 11.593], [4.382, 4.26, 8.24], [9.371, 4.177, 9.737], [0.031, 8.687, 8.109], [7.431, 8.528, 7.685], [2.233, 9.768, 9.819], [3.068, 8.666, 11.918], [7.152, 6.158, 16.51], [0.649, 3.451, 6.36], [0.347, 5.81, 5.65], [6.968, 9.68, 10.014], [4.195, 2.248, 6.55], [9.213, 5.822, 5.965], [9.158, 5.789, 7.592], [6.24, 3.399, 12.009], [9.852, 1.128, 6.116], [3.476, 6.387, 13.078], [0.219, 1.371, 12.332], [8.248, 0.815, 6.289], [3.086, 7.684, 8.304], [8.273, 8.459, 6.27], [10.147, 2.132, 8.392], [3.514, 6.427, 14.76], [4.45, 3.315, 9.609], [3.798, 1.894, 9.109], [8.033, 1.077, 13.123], [4.553, 7.552, 15.337], [5.024, 6.781, 10.943], [9.261, 1.053, 22.296], [5.338, 9.89, 22.997], [1.929, 0.825, 18.734], [4.064, 2.747, 24.194], [5.537, 6.21, 22.684], [10.157, 10.181, 20.339], [4.997, 9.683, 20.697], [5.832, 2.808, 18.738], [4.485, 0.482, 18.428], [9.627, 7.909, 21.841], [10.456, 8.083, 18.823], [2.957, 7.773, 23.941], [7.694, 9.599, 20.317], [1.169, 4.423, 22.501], [5.431, 2.677, 22.654], [7.891, 1.01, 23.832], [0.5, 6.42, 22.484], [2.014, 6.692, 15.302], [4.325, 4.158, 18.504], [8.438, 1.007, 20.06], [2.717, 4.426, 23.804], [3.518, 9.728, 24.389], [9.088, 3.966, 21.996], [7.446, 6.72, 21.606], [0.099, 2.621, 22.761], [3.483, 0.59, 20.19], [6.136, 8.159, 23.486], [6.986, 5.998, 24.181], [3.923, 4.33, 22.158], [6.451, 4.396, 22.277], [7.386, 7.833, 18.537], [8.851, 9.532, 23.794], [1.263, 8.368, 23.031], [3.234, 4.719, 20.155], [7.691, 8.339, 14.606], [6.108, 9.491, 18.813], [7.646, 4.81, 20.524], [8.112, 7.632, 23.356], [7.027, 0.956, 18.644], [9.26, 2.68, 24.314], [7.528, 2.805, 20.278], [1.586, 2.756, 24.366], [1.687, 6.182, 24.245], [1.241, 0.764, 22.826], [4.675, 8.104, 18.516], [8.81, 7.848, 19.896], [1.709, 9.4, 16.935], [4.957, 6.114, 20.639], [10.348, 9.86, 22.232], [3.991, 7.8, 22.282], [2.881, 6.312, 18.766], [0.32, 10.007, 18.295], [6.275, 0.067, 24.572], [8.724, 5.096, 17.405], [8.718, 3.352, 16.559], [9.739, 1.433, 18.568], [9.053, 5.814, 19.589], [3.541, 7.75, 20.204], [3.118, 0.363, 16.904], [9.617, 6.768, 16.452], [8.023, 4.324, 23.679], [2.404, 9.393, 20.405], [6.554, 0.949, 22.267], [2.043, 6.379, 21.115], [4.806, 2.376, 20.486], [6.785, 2.763, 24.162], [9.416, 6.056, 23.692], [3.941, 0.951, 22.318], [4.142, 6.038, 24.203], [8.054, 8.115, 16.451], [2.816, 1.147, 23.965], [6.903, 4.624, 18.656], [2.5, 2.198, 16.489], [9.317, 9.834, 16.92], [0.328, 8.838, 14.358], [4.084, 5.048, 15.492], [4.422, 2.814, 15.174], [5.892, 2.501, 16.75], [4.186, 0.452, 15.257], [7.224, 0.847, 14.488], [1.194, 6.746, 17.311], [5.699, 9.391, 14.61], [1.042, 2.854, 18.101], [5.115, 6.092, 17.392], [1.908, 3.266, 20.034], [7.901, 1.282, 16.556], [8.655, 5.625, 13.869], [6.531, 9.594, 16.784], [0.286, 4.818, 17.743], [5.691, 9.396, 12.428]]}, "structure_after_r2SCAN": {"cell_angstrom": [10.5, 10.5, 30.0], "elements": "O O O Si O O O Si Si Si O O O O Si O O O O O O O O O O Si Si O O O Si Si O Si O O Si O O O Si Si Si O Si O O Si O O O O O O O O Si O Si O O Si Si O Si O Si Si O Si O O O Hf O O Hf O O Hf O O O Hf O O Hf Hf Hf O O Hf Hf O O O Hf Hf O O O O O O O Hf O Hf Hf Hf O O O O O O O Hf O O Hf O O Hf O Hf O O O Hf Hf O Hf O O O O O O O O Hf Hf O O O Rb O Sm O O O Sm Sm Sm Sm O Sm Rb O O O", "tags": "100111011010110110000010100110101110001000001010011100100010110000110111221221111112122221112211212222122111121212221111221121111111212112222121111111111111111111", "positions_angstrom": [[8.122, 10.244, 12.173], [8.244, 7.063, 5.428], [1.873, 1.411, 7.247], [2.403, 2.559, 11.234], [1.386, 2.529, 12.552], [2.462, 6.446, 10.473], [1.326, 9.439, 7.516], [6.582, 6.349, 10.93], [10.262, 2.825, 9.811], [7.905, 9.722, 8.724], [7.546, 2.487, 12.242], [9.821, 8.393, 6.706], [7.426, 7.628, 11.507], [3.111, 1.069, 11.444], [4.308, 3.884, 6.637], [0.969, 10.432, 12.113], [5.88, 3.197, 10.326], [9.495, 9.501, 9.053], [7.973, 9.884, 5.513], [5.726, 4.216, 5.913], [7.394, 2.097, 5.78], [3.8, 10.243, 7.742], [9.602, 1.334, 13.502], [7.485, 3.846, 7.83], [7.307, 5.879, 9.538], [7.238, 3.66, 6.217], [0.405, 1.994, 6.997], [1.357, 2.968, 10.043], [6.707, 5.05, 11.93], [1.698, 5.361, 7.983], [3.543, 7.096, 11.547], [2.68, 9.256, 8.364], [3.504, 3.694, 10.893], [2.418, 10.087, 11.367], [9.85, 1.805, 11.001], [7.784, 0.582, 7.843], [1.443, 4.853, 6.453], [3.001, 4.612, 5.942], [5.148, 3.173, 13.04], [8.394, 4.509, 5.438], [8.338, 4.94, 8.688], [3.43, 1.327, 7.637], [1.965, 6.646, 8.922], [0.536, 7.417, 8.98], [6.982, 9.238, 11.539], [4.382, 4.26, 8.24], [9.366, 4.189, 9.74], [0.031, 8.687, 8.109], [7.431, 8.528, 7.685], [2.216, 9.786, 9.81], [3.04, 8.672, 11.906], [7.033, 6.232, 16.349], [0.649, 3.451, 6.36], [0.347, 5.81, 5.65], [6.939, 9.709, 9.975], [4.195, 2.248, 6.55], [9.213, 5.822, 5.965], [9.158, 5.789, 7.592], [6.244, 3.442, 11.929], [9.852, 1.128, 6.116], [3.547, 6.377, 12.99], [0.208, 1.391, 12.32], [8.248, 0.815, 6.289], [3.086, 7.684, 8.304], [8.273, 8.459, 6.27], [10.147, 2.132, 8.392], [3.359, 6.495, 14.641], [4.445, 3.315, 9.594], [3.798, 1.894, 9.109], [7.99, 1.126, 13.035], [4.347, 7.619, 15.298], [5.012, 6.833, 10.838], [9.056, 1.15, 22.153], [5.133, 9.987, 22.854], [1.702, 0.904, 18.598], [3.859, 2.844, 24.052], [5.332, 6.308, 22.541], [9.937, 10.29, 20.213], [4.774, 9.798, 20.56], [5.619, 2.878, 18.607], [4.27, 0.636, 18.287], [9.423, 8.01, 21.694], [10.201, 8.182, 18.719], [2.752, 7.87, 23.798], [7.479, 9.667, 20.19], [0.964, 4.52, 22.359], [5.226, 2.774, 22.511], [7.686, 1.108, 23.69], [0.295, 6.517, 22.341], [1.814, 6.797, 14.97], [4.073, 4.167, 18.374], [8.203, 1.084, 19.964], [2.512, 4.523, 23.661], [3.313, 9.825, 24.247], [8.873, 4.069, 21.857], [7.242, 6.829, 21.462], [-0.106, 2.718, 22.618], [3.26, 0.709, 20.048], [5.932, 8.256, 23.343], [6.781, 6.095, 24.039], [3.719, 4.428, 22.016], [6.247, 4.493, 22.134], [7.104, 7.872, 18.421], [8.646, 9.629, 23.652], [1.058, 8.465, 22.889], [3.008, 4.771, 20.027], [7.534, 8.404, 14.474], [5.883, 9.587, 18.682], [7.385, 4.91, 20.371], [7.907, 7.729, 23.213], [6.789, 1.028, 18.562], [9.055, 2.777, 24.171], [7.329, 2.905, 20.133], [1.381, 2.853, 24.224], [1.483, 6.279, 24.102], [1.036, 0.862, 22.683], [4.383, 8.283, 18.368], [8.553, 7.915, 19.776], [1.479, 9.462, 16.812], [4.808, 6.187, 20.469], [10.144, 9.958, 22.09], [3.786, 7.898, 22.14], [2.722, 6.377, 18.671], [0.093, 10.087, 18.19], [6.07, 0.164, 24.429], [8.607, 5.257, 17.31], [8.759, 3.479, 16.536], [9.472, 1.472, 18.431], [8.826, 5.888, 19.459], [3.321, 7.844, 20.084], [2.866, 0.442, 16.791], [9.462, 6.901, 16.295], [7.818, 4.421, 23.537], [2.187, 9.484, 20.243], [6.35, 1.046, 22.125], [1.864, 6.471, 21.006], [4.608, 2.47, 20.375], [6.58, 2.86, 24.02], [9.211, 6.154, 23.549], [3.736, 1.048, 22.176], [3.937, 6.136, 24.06], [7.858, 8.196, 16.32], [2.612, 1.244, 23.822], [6.683, 4.704, 18.504], [2.228, 2.24, 16.313], [9.144, 9.883, 16.78], [0.001, 8.838, 14.139], [3.85, 5.139, 15.436], [4.238, 2.895, 15.04], [5.778, 2.615, 16.624], [3.956, 0.527, 15.168], [7.105, 0.927, 14.348], [1.112, 6.971, 17.103], [5.467, 9.464, 14.475], [0.726, 2.975, 17.878], [4.968, 6.191, 17.355], [1.68, 3.317, 19.924], [7.797, 1.38, 16.458], [8.599, 5.669, 13.802], [6.362, 9.682, 16.675], [0.142, 5.064, 17.692], [5.605, 9.455, 12.263]]}, "notes_on_the_results": {"known_limit": "Where our DFT code holds a lanthanide's 4f shell in the core, it uses pslibrary's PAW files with an added f projector. That projector was set by agreement with VASP, so a repeat in VASP isn't wholly independent. "}, "run_times": ["melt and quench of 2 cells with the learned potential PET-MAD, 64 runs (162 atoms): 2,104 to 6,999 s each on 4 vCPUs (AMD EPYC, Intel Xeon).", "r²SCAN relaxation in our DFT code, 127 runs (162 atoms): 196 to 1,359 s each on 16 vCPUs (AMD EPYC, Intel Xeon).", "HSE06 single point in our DFT code, 4 runs (162 atoms): 490 to 1,117 s each on 16 vCPUs (AMD EPYC, Intel Xeon)."]}